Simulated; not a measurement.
{"formula": "Ru2TiSi", "space_group": "Fm-3m", "property": "relaxed structure and ground state", "method": {"name": "PBEsol", "program": "VASP 6.6.1", "in_general": "The crystal is relaxed with density functional theory in VASP, a plane-wave PAW code, using PBEsol, a GGA functional, with spin. DFT starts from a learned potential's guess (PET-MAD or PET-OMat) where that lies near the starting structure, and from the starting structure too where the guess goes far. A few collinear magnetic orders are tried wherever a moment survives, and the relaxation keeps the starting symmetry unless such an order lowers it. All this is at 0 K, for perfectly ordered crystals, without zero-point energy, spin–orbit coupling, a Hubbard U or long-range dispersion forces. VASP gives the energies, forces and stresses, and our own optimiser moves the atoms and the cell, with the stress corrected for the finite cutoff."}, "structure": {"cell": {"a": 5.938}, "sites": [["Ru", "8c", 0.25, 0.25, 0.25], ["Ti", "4a", 0, 0, 0], ["Si", "4b", 0.5, 0.5, 0.5]], "relaxed_in": "PBEsol", "starting_structure": "a calculated one from the Materials Cloud three-dimensional crystals database, as copied in the data set Massive Atomic Diversity", "before_relaxation": {"space_group": "Fm-3m", "cell": {"a": 5.933}, "sites": [["Ru", "8c", 0.25, 0.25, 0.25], ["Ti", "4a", 0, 0, 0], ["Si", "4b", 0.5, 0.5, 0.5]]}}, "values": {"volume_Å3_per_atom": 13.08, "density_g_per_cm3": 8.82, "formation_energy_eV_per_atom": -0.918, "band_gap_eV": 0.0, "magnetic_order": "none"}, "notes_on_the_results": {"notes": ["Relaxed Ru₂TiSi: space group Fm-3m, 4 atoms in the primitive cell, 13.08 Å³ per atom, 8.82 g/cm³", "Neighbours: Ru has 4 Ti at 2.57 Å, 4 Si at 2.57 Å and 6 Ru at 2.97 Å. Ti has 8 Ru at 2.57 Å and 6 Si at 2.97 Å. Si has 8 Ru at 2.57 Å and 6 Ti at 2.97 Å.", "Formation energy: −0.918 eV per atom, from hcp Ru (space group P6_3/mmc), ω-Ti (space group P6/mmm; PBEsol puts this form 14 meV per atom lower than hcp Ti) and Si (space group Fd-3m).", "Magnetism: no moments. No lower state came from starting with parallel spins.", "Band gap (PBEsol): none, as the valence and conduction bands overlap, by at least 0.17 eV. The density of states at the Fermi level, averaged over about 0.1 eV, is 0.03 per eV per atom."]}, "run_times": {"this_calculation": ["The learned potential PET-MAD, first guess at the structure, which DFT may not use (4 atoms): 12 s on 4 vCPUs (Intel Xeon).", "VASP, PBEsol single point, 3 runs (4 atoms, light settings): from 9 s (432 k-points) to 16 s (432 k-points, spin-polarised) on 16 vCPUs, summing to 38 s.", "The learned potential PET-OMat, finite-difference Hessian to precondition DFT's relaxation, 3 runs (4 atoms): 5 to 11 s each on 4 vCPUs (AMD EPYC), summing to 23 s.", "VASP, PBEsol relaxation, 3 runs (4 atoms, 3 steps): from 28 s (6×6×6 k-mesh) to 55 s (13×13×13 k-mesh) on 16 vCPUs (AMD EPYC), summing to 1.9 min.", "VASP, PBEsol single point with band energies (4 atoms, 1,024 k-points, bands at 261 k-points): 43 s on 16 vCPUs (AMD EPYC).", "Together these used 54 vCPU-minutes."]}}